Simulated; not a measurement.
{"series": "Core levels of the products of the adsorption of Co(CO)3(NO) on bare silicides and aluminides", "what_changes": "the compound", "about": "These values are gathered from the members' own records, and the series may have further members that aren't given here. A pair of members is compared in the methods that have both. The methods disagree on it if two put it in opposite orders, each by more than any stated margin, and it's otherwise too close to tell if one is within that margin. Signs are counted likewise. A percentage is null where the mean size is within the margin. Agreement between methods doesn't show that they're right.", "quantities": [{"quantity": "Co 2p3/2 binding energy from the Fermi level, in eV", "methods_and_checks": ["Plane-wave PAW DFT in VASP 6.6.1, as the difference of total energies with and without a core hole, corrected on a surface for the hole's periodic images. Each functional takes the same structure, which r²SCAN+rVV10 in our DFT code relaxed, mostly from a learned potential's proposal. Each element's binding energies are tied to one measured line, so the functionals' agreement on their size shows little, and it's their changes between members that test them. The runs have a frozen core, and on our test molecules r²SCAN's 2p shifts of Al, Si, P and S were on average 6 to 7% larger than all-electron PySCF's, by up to 0.6 eV, and some metals' were off by as large a share or more. A small shift whose initial- and final-state parts nearly cancel can be off by a larger one. A member with unlike atoms of an element gives the sort that its note names. Unless the quantity names an element, that atom can be of another element from one member to the next, as the one that binds comes first. Outside metals each face has its own zero, its vacuum level, so a change of binding energy between faces includes that of their potentials, and spectra wouldn't show it as it stands. Members can differ in their site and coverage, and their own records have the known errors."], "members": [{"member": "bare C54-TiSi₂(001)", "note": "2p3/2 of Co in C3CoO3, bonded to 3 C, and to 2 Si and Ti of the surface; its sort is unchecked against measurements", "r²SCAN": 780.01, "RPBE": 779.98, "PBEsol": 779.95}, {"member": "bare CoSi₂(111), ending in a Si–Co–Si trilayer", "note": "2p3/2 of Co in C2CoNO3, bonded to N and 2 C, and to Si and Co of the surface; its sort is unchecked against measurements", "r²SCAN": 779.95, "RPBE": 779.94, "PBEsol": 779.94}, {"member": "bare RuAl(110)", "note": "2p3/2 of Co in C2CoNO3, bonded to 2 C and N, and to 2 Al of the surface; its sort is unchecked against measurements", "r²SCAN": 778.7, "RPBE": 778.74, "PBEsol": 778.75}], "agreement": {"margin": 0.1, "all methods": {"on_each_member's_sign": {"agree": 3, "disagree": 0}, "on_each_pair's_order": {"agree": 2, "disagree": 0, "too_close_to_tell": 1}}, "RPBE against r²SCAN": {"on_each_member's_sign": {"agree": 3, "disagree": 0}, "on_each_pair's_order": {"agree": 2, "disagree": 0, "too_close_to_tell": 1}, "mean_difference": 0.0, "mean_absolute_difference_as_percent_of_the_mean_size": 0.0, "mean_absolute_difference_in_changes_between_members_as_percent_of_their_mean_size": 5.3}, "PBEsol against r²SCAN": {"on_each_member's_sign": {"agree": 3, "disagree": 0}, "on_each_pair's_order": {"agree": 2, "disagree": 0, "too_close_to_tell": 1}, "mean_difference": -0.00667, "mean_absolute_difference_as_percent_of_the_mean_size": 0.0, "mean_absolute_difference_in_changes_between_members_as_percent_of_their_mean_size": 8.4}}}, {"quantity": "shift from free Co(CO)3(NO)'s Co bonded to N and 3 C, in eV", "methods_and_checks": ["Plane-wave PAW DFT in VASP 6.6.1, as the difference of total energies with and without a core hole, corrected on a surface for the hole's periodic images. Each functional takes the same structure, which r²SCAN+rVV10 in our DFT code relaxed, mostly from a learned potential's proposal. Each element's binding energies are tied to one measured line, so the functionals' agreement on their size shows little, and it's their changes between members that test them. The runs have a frozen core, and on our test molecules r²SCAN's 2p shifts of Al, Si, P and S were on average 6 to 7% larger than all-electron PySCF's, by up to 0.6 eV, and some metals' were off by as large a share or more. A small shift whose initial- and final-state parts nearly cancel can be off by a larger one. A member with unlike atoms of an element gives the sort that its note names. Unless the quantity names an element, that atom can be of another element from one member to the next, as the one that binds comes first. Outside metals each face has its own zero, its vacuum level, so a change of binding energy between faces includes that of their potentials, and spectra wouldn't show it as it stands. Members can differ in their site and coverage, and their own records have the known errors."], "members": [{"member": "bare C54-TiSi₂(001)", "note": "2p3/2 of Co in C3CoO3, bonded to 3 C, and to 2 Si and Ti of the surface; counted from free Co(CO)3(NO)'s Co bonded to N and 3 C; its sort is unchecked against measurements", "r²SCAN": -3.99, "RPBE": -3.94, "PBEsol": -3.89}, {"member": "bare CoSi₂(111), ending in a Si–Co–Si trilayer", "note": "2p3/2 of Co in C2CoNO3, bonded to N and 2 C, and to Si and Co of the surface; counted from free Co(CO)3(NO)'s Co bonded to N and 3 C; its sort is unchecked against measurements", "r²SCAN": -2.52, "RPBE": -2.58, "PBEsol": -2.55}, {"member": "bare RuAl(110)", "note": "2p3/2 of Co in C2CoNO3, bonded to 2 C and N, and to 2 Al of the surface; counted from free Co(CO)3(NO)'s Co bonded to N and 3 C; its sort is unchecked against measurements", "r²SCAN": -4.32, "RPBE": -4.25, "PBEsol": -4.14}], "agreement": {"margin": 0.1, "all methods": {"on_each_member's_sign": {"agree": 3, "disagree": 0}, "on_each_pair's_order": {"agree": 3, "disagree": 0}}, "RPBE against r²SCAN": {"on_each_member's_sign": {"agree": 3, "disagree": 0}, "on_each_pair's_order": {"agree": 3, "disagree": 0}, "mean_difference": 0.02, "mean_absolute_difference_as_percent_of_the_mean_size": 1.7, "mean_absolute_difference_in_changes_between_members_as_percent_of_their_mean_size": 7.2}, "PBEsol against r²SCAN": {"on_each_member's_sign": {"agree": 3, "disagree": 0}, "on_each_pair's_order": {"agree": 3, "disagree": 0}, "mean_difference": 0.0833, "mean_absolute_difference_as_percent_of_the_mean_size": 2.9, "mean_absolute_difference_in_changes_between_members_as_percent_of_their_mean_size": 11.7}}}, {"quantity": "O 1s binding energy from the Fermi level, in eV", "methods_and_checks": ["Plane-wave PAW DFT in VASP 6.6.1, as the difference of total energies with and without a core hole, corrected on a surface for the hole's periodic images. Each functional takes the same structure, which r²SCAN+rVV10 in our DFT code relaxed, mostly from a learned potential's proposal. Each element's binding energies are tied to one measured line, so the functionals' agreement on their size shows little, and it's their changes between members that test them. The runs have a frozen core, and on our test molecules r²SCAN's 2p shifts of Al, Si, P and S were on average 6 to 7% larger than all-electron PySCF's, by up to 0.6 eV, and some metals' were off by as large a share or more. A small shift whose initial- and final-state parts nearly cancel can be off by a larger one. A member with unlike atoms of an element gives the sort that its note names. Unless the quantity names an element, that atom can be of another element from one member to the next, as the one that binds comes first. Outside metals each face has its own zero, its vacuum level, so a change of binding energy between faces includes that of their potentials, and spectra wouldn't show it as it stands. Members can differ in their site and coverage, and their own records have the known errors."], "members": [{"member": "bare C54-TiSi₂(001)", "note": "1s of O, bonded to Si and Ti of the surface; its sort is unchecked against measurements", "r²SCAN": 530.06, "RPBE": 530.05, "PBEsol": 530.23}, {"member": "bare CoSi₂(111), ending in a Si–Co–Si trilayer", "note": "1s of O in C2CoNO3, bonded to N; its sort is unchecked against measurements", "r²SCAN": 532.68, "RPBE": 532.69, "PBEsol": 532.82}, {"member": "bare RuAl(110)", "note": "1s of O in C2CoNO3, bonded to C, and to Ru of the surface; its sort is unchecked against measurements", "r²SCAN": 530.87, "RPBE": 530.9, "PBEsol": 531.05}]}, {"quantity": "shift from free Co(CO)3(NO)'s O bonded to C, in eV", "methods_and_checks": ["Plane-wave PAW DFT in VASP 6.6.1, as the difference of total energies with and without a core hole, corrected on a surface for the hole's periodic images. Each functional takes the same structure, which r²SCAN+rVV10 in our DFT code relaxed, mostly from a learned potential's proposal. Each element's binding energies are tied to one measured line, so the functionals' agreement on their size shows little, and it's their changes between members that test them. The runs have a frozen core, and on our test molecules r²SCAN's 2p shifts of Al, Si, P and S were on average 6 to 7% larger than all-electron PySCF's, by up to 0.6 eV, and some metals' were off by as large a share or more. A small shift whose initial- and final-state parts nearly cancel can be off by a larger one. A member with unlike atoms of an element gives the sort that its note names. Unless the quantity names an element, that atom can be of another element from one member to the next, as the one that binds comes first. Outside metals each face has its own zero, its vacuum level, so a change of binding energy between faces includes that of their potentials, and spectra wouldn't show it as it stands. Members can differ in their site and coverage, and their own records have the known errors."], "members": [{"member": "bare C54-TiSi₂(001)", "note": "1s of O, bonded to Si and Ti of the surface; counted from free Co(CO)3(NO)'s O bonded to C; its sort is unchecked against measurements", "r²SCAN": -6.26, "RPBE": -6.15, "PBEsol": -6.01}, {"member": "bare CoSi₂(111), ending in a Si–Co–Si trilayer", "note": "1s of O in CO, bonded to C; counted from free Co(CO)3(NO)'s O bonded to C; its sort is unchecked against measurements", "r²SCAN": -2.83, "RPBE": -2.87, "PBEsol": -2.84}, {"member": "bare RuAl(110)", "note": "1s of O in C2CoNO3, bonded to C, and to Ru of the surface; counted from free Co(CO)3(NO)'s O bonded to C; its sort is unchecked against measurements", "r²SCAN": -4.47, "RPBE": -4.38, "PBEsol": -4.24}], "agreement": {"margin": 0.1, "all methods": {"on_each_member's_sign": {"agree": 3, "disagree": 0}, "on_each_pair's_order": {"agree": 3, "disagree": 0}}, "RPBE against r²SCAN": {"on_each_member's_sign": {"agree": 3, "disagree": 0}, "on_each_pair's_order": {"agree": 3, "disagree": 0}, "mean_difference": 0.0533, "mean_absolute_difference_as_percent_of_the_mean_size": 1.8, "mean_absolute_difference_in_changes_between_members_as_percent_of_their_mean_size": 4.4}, "PBEsol against r²SCAN": {"on_each_member's_sign": {"agree": 3, "disagree": 0}, "on_each_pair's_order": {"agree": 3, "disagree": 0}, "mean_difference": 0.157, "mean_absolute_difference_as_percent_of_the_mean_size": 3.6, "mean_absolute_difference_in_changes_between_members_as_percent_of_their_mean_size": 7.6}}}, {"quantity": "N 1s binding energy from the Fermi level, in eV", "methods_and_checks": ["Plane-wave PAW DFT in VASP 6.6.1, as the difference of total energies with and without a core hole, corrected on a surface for the hole's periodic images. Each functional takes the same structure, which r²SCAN+rVV10 in our DFT code relaxed, mostly from a learned potential's proposal. Each element's binding energies are tied to one measured line, so the functionals' agreement on their size shows little, and it's their changes between members that test them. The runs have a frozen core, and on our test molecules r²SCAN's 2p shifts of Al, Si, P and S were on average 6 to 7% larger than all-electron PySCF's, by up to 0.6 eV, and some metals' were off by as large a share or more. A small shift whose initial- and final-state parts nearly cancel can be off by a larger one. A member with unlike atoms of an element gives the sort that its note names. Unless the quantity names an element, that atom can be of another element from one member to the next, as the one that binds comes first. Outside metals each face has its own zero, its vacuum level, so a change of binding energy between faces includes that of their potentials, and spectra wouldn't show it as it stands. Members can differ in their site and coverage, and their own records have the known errors."], "members": [{"member": "bare C54-TiSi₂(001)", "note": "1s of N, bonded to 2 Si and 2 Ti of the surface; its sort is unchecked against measurements", "r²SCAN": 396.82, "RPBE": 396.84, "PBEsol": 397.05}, {"member": "bare CoSi₂(111), ending in a Si–Co–Si trilayer", "note": "1s of N in C2CoNO3, bonded to O and Co; its sort is unchecked against measurements", "r²SCAN": 400.44, "RPBE": 400.31, "PBEsol": 400.54}, {"member": "bare RuAl(110)", "note": "1s of N in C2CoNO3, bonded to O and Co, and to Ru of the surface; its sort is unchecked against measurements", "r²SCAN": 399.97, "RPBE": 399.94, "PBEsol": 400.17}], "agreement": {"margin": 0.1, "all methods": {"on_each_member's_sign": {"agree": 3, "disagree": 0}, "on_each_pair's_order": {"agree": 3, "disagree": 0}}, "RPBE against r²SCAN": {"on_each_member's_sign": {"agree": 3, "disagree": 0}, "on_each_pair's_order": {"agree": 3, "disagree": 0}, "mean_difference": -0.0467, "mean_absolute_difference_as_percent_of_the_mean_size": 0.0, "mean_absolute_difference_in_changes_between_members_as_percent_of_their_mean_size": 4.1}, "PBEsol against r²SCAN": {"on_each_member's_sign": {"agree": 3, "disagree": 0}, "on_each_pair's_order": {"agree": 3, "disagree": 0}, "mean_difference": 0.177, "mean_absolute_difference_as_percent_of_the_mean_size": 0.0, "mean_absolute_difference_in_changes_between_members_as_percent_of_their_mean_size": 3.6}}}, {"quantity": "shift from free Co(CO)3(NO)'s N bonded to O and Co, in eV", "methods_and_checks": ["Plane-wave PAW DFT in VASP 6.6.1, as the difference of total energies with and without a core hole, corrected on a surface for the hole's periodic images. Each functional takes the same structure, which r²SCAN+rVV10 in our DFT code relaxed, mostly from a learned potential's proposal. Each element's binding energies are tied to one measured line, so the functionals' agreement on their size shows little, and it's their changes between members that test them. The runs have a frozen core, and on our test molecules r²SCAN's 2p shifts of Al, Si, P and S were on average 6 to 7% larger than all-electron PySCF's, by up to 0.6 eV, and some metals' were off by as large a share or more. A small shift whose initial- and final-state parts nearly cancel can be off by a larger one. A member with unlike atoms of an element gives the sort that its note names. Unless the quantity names an element, that atom can be of another element from one member to the next, as the one that binds comes first. Outside metals each face has its own zero, its vacuum level, so a change of binding energy between faces includes that of their potentials, and spectra wouldn't show it as it stands. Members can differ in their site and coverage, and their own records have the known errors."], "members": [{"member": "bare C54-TiSi₂(001)", "note": "1s of N, bonded to 2 Si and 2 Ti of the surface; counted from free Co(CO)3(NO)'s N bonded to O and Co; its sort is unchecked against measurements", "r²SCAN": -7.93, "RPBE": -7.74, "PBEsol": -7.68}, {"member": "bare CoSi₂(111), ending in a Si–Co–Si trilayer", "note": "1s of N in C2CoNO3, bonded to O and Co; counted from free Co(CO)3(NO)'s N bonded to O and Co; its sort is unchecked against measurements", "r²SCAN": -2.78, "RPBE": -2.87, "PBEsol": -2.84}, {"member": "bare RuAl(110)", "note": "1s of N in C2CoNO3, bonded to O and Co, and to Ru of the surface; counted from free Co(CO)3(NO)'s N bonded to O and Co; its sort is unchecked against measurements", "r²SCAN": -3.8, "RPBE": -3.71, "PBEsol": -3.61}], "agreement": {"margin": 0.1, "all methods": {"on_each_member's_sign": {"agree": 3, "disagree": 0}, "on_each_pair's_order": {"agree": 3, "disagree": 0}}, "RPBE against r²SCAN": {"on_each_member's_sign": {"agree": 3, "disagree": 0}, "on_each_pair's_order": {"agree": 3, "disagree": 0}, "mean_difference": 0.0633, "mean_absolute_difference_as_percent_of_the_mean_size": 2.5, "mean_absolute_difference_in_changes_between_members_as_percent_of_their_mean_size": 5.4}, "PBEsol against r²SCAN": {"on_each_member's_sign": {"agree": 3, "disagree": 0}, "on_each_pair's_order": {"agree": 3, "disagree": 0}, "mean_difference": 0.127, "mean_absolute_difference_as_percent_of_the_mean_size": 3.4, "mean_absolute_difference_in_changes_between_members_as_percent_of_their_mean_size": 6.0}}}, {"quantity": "C 1s binding energy from the Fermi level, in eV", "methods_and_checks": ["Plane-wave PAW DFT in VASP 6.6.1, as the difference of total energies with and without a core hole, corrected on a surface for the hole's periodic images. Each functional takes the same structure, which r²SCAN+rVV10 in our DFT code relaxed, mostly from a learned potential's proposal. Each element's binding energies are tied to one measured line, so the functionals' agreement on their size shows little, and it's their changes between members that test them. The runs have a frozen core, and on our test molecules r²SCAN's 2p shifts of Al, Si, P and S were on average 6 to 7% larger than all-electron PySCF's, by up to 0.6 eV, and some metals' were off by as large a share or more. A small shift whose initial- and final-state parts nearly cancel can be off by a larger one. A member with unlike atoms of an element gives the sort that its note names. Unless the quantity names an element, that atom can be of another element from one member to the next, as the one that binds comes first. Outside metals each face has its own zero, its vacuum level, so a change of binding energy between faces includes that of their potentials, and spectra wouldn't show it as it stands. Members can differ in their site and coverage, and their own records have the known errors."], "members": [{"member": "bare C54-TiSi₂(001)", "note": "1s of C in C3CoO3, bonded to O and Co, and to Si and Ti of the surface; its sort is unchecked against measurements", "r²SCAN": 285.5, "RPBE": 285.41, "PBEsol": 285.62}, {"member": "bare CoSi₂(111), ending in a Si–Co–Si trilayer", "note": "1s of C in CO, bonded to O, and to Co of the surface; its sort is unchecked against measurements", "r²SCAN": 285.99, "RPBE": 285.83, "PBEsol": 286.05}, {"member": "bare RuAl(110)", "note": "1s of C in C2CoNO3, bonded to O and Co, and to 2 Ru and Al of the surface; its sort is unchecked against measurements", "r²SCAN": 285.3, "RPBE": 285.28, "PBEsol": 285.48}], "agreement": {"margin": 0.1, "all methods": {"on_each_member's_sign": {"agree": 3, "disagree": 0}, "on_each_pair's_order": {"agree": 3, "disagree": 0}}, "RPBE against r²SCAN": {"on_each_member's_sign": {"agree": 3, "disagree": 0}, "on_each_pair's_order": {"agree": 3, "disagree": 0}, "mean_difference": -0.09, "mean_absolute_difference_as_percent_of_the_mean_size": 0.0, "mean_absolute_difference_in_changes_between_members_as_percent_of_their_mean_size": 20.3}, "PBEsol against r²SCAN": {"on_each_member's_sign": {"agree": 3, "disagree": 0}, "on_each_pair's_order": {"agree": 3, "disagree": 0}, "mean_difference": 0.12, "mean_absolute_difference_as_percent_of_the_mean_size": 0.0, "mean_absolute_difference_in_changes_between_members_as_percent_of_their_mean_size": 17.4}}}, {"quantity": "shift from free Co(CO)3(NO)'s C bonded to O and Co, in eV", "methods_and_checks": ["Plane-wave PAW DFT in VASP 6.6.1, as the difference of total energies with and without a core hole, corrected on a surface for the hole's periodic images. Each functional takes the same structure, which r²SCAN+rVV10 in our DFT code relaxed, mostly from a learned potential's proposal. Each element's binding energies are tied to one measured line, so the functionals' agreement on their size shows little, and it's their changes between members that test them. The runs have a frozen core, and on our test molecules r²SCAN's 2p shifts of Al, Si, P and S were on average 6 to 7% larger than all-electron PySCF's, by up to 0.6 eV, and some metals' were off by as large a share or more. A small shift whose initial- and final-state parts nearly cancel can be off by a larger one. A member with unlike atoms of an element gives the sort that its note names. Unless the quantity names an element, that atom can be of another element from one member to the next, as the one that binds comes first. Outside metals each face has its own zero, its vacuum level, so a change of binding energy between faces includes that of their potentials, and spectra wouldn't show it as it stands. Members can differ in their site and coverage, and their own records have the known errors."], "members": [{"member": "bare C54-TiSi₂(001)", "note": "1s of C in C3CoO3, bonded to O and Co, and to Si and Ti of the surface; counted from free Co(CO)3(NO)'s C bonded to O and Co; its sort is unchecked against measurements", "r²SCAN": -4.61, "RPBE": -4.45, "PBEsol": -4.38}, {"member": "bare CoSi₂(111), ending in a Si–Co–Si trilayer", "note": "1s of C in CO, bonded to O, and to Co of the surface; counted from free Co(CO)3(NO)'s C bonded to O and Co; its sort is unchecked against measurements", "r²SCAN": -2.59, "RPBE": -2.62, "PBEsol": -2.6}, {"member": "bare RuAl(110)", "note": "1s of C in C2CoNO3, bonded to O and Co, and to 2 Ru and Al of the surface; counted from free Co(CO)3(NO)'s C bonded to O and Co; its sort is unchecked against measurements", "r²SCAN": -3.83, "RPBE": -3.65, "PBEsol": -3.56}], "agreement": {"margin": 0.1, "all methods": {"on_each_member's_sign": {"agree": 3, "disagree": 0}, "on_each_pair's_order": {"agree": 3, "disagree": 0}}, "RPBE against r²SCAN": {"on_each_member's_sign": {"agree": 3, "disagree": 0}, "on_each_pair's_order": {"agree": 3, "disagree": 0}, "mean_difference": 0.103, "mean_absolute_difference_as_percent_of_the_mean_size": 3.4, "mean_absolute_difference_in_changes_between_members_as_percent_of_their_mean_size": 10.4}, "PBEsol against r²SCAN": {"on_each_member's_sign": {"agree": 3, "disagree": 0}, "on_each_pair's_order": {"agree": 3, "disagree": 0}, "mean_difference": 0.163, "mean_absolute_difference_as_percent_of_the_mean_size": 4.6, "mean_absolute_difference_in_changes_between_members_as_percent_of_their_mean_size": 13.9}}}, {"quantity": "shift from the substrate's own line, of a surface atom that the species has changed, in eV", "methods_and_checks": ["Plane-wave PAW DFT in VASP 6.6.1, as the difference of total energies with and without a core hole, corrected on a surface for the hole's periodic images. Each functional takes the same structure, which r²SCAN+rVV10 in our DFT code relaxed, mostly from a learned potential's proposal. Each element's binding energies are tied to one measured line, so the functionals' agreement on their size shows little, and it's their changes between members that test them. The runs have a frozen core, and on our test molecules r²SCAN's 2p shifts of Al, Si, P and S were on average 6 to 7% larger than all-electron PySCF's, by up to 0.6 eV, and some metals' were off by as large a share or more. A small shift whose initial- and final-state parts nearly cancel can be off by a larger one. A member with unlike atoms of an element gives the sort that its note names. Unless the quantity names an element, that atom can be of another element from one member to the next, as the one that binds comes first. Outside metals each face has its own zero, its vacuum level, so a change of binding energy between faces includes that of their potentials, and spectra wouldn't show it as it stands. Members can differ in their site and coverage, and their own records have the known errors."], "members": [{"member": "bare C54-TiSi₂(001)", "note": "2p3/2 of surface Ti bonded to 6 Si, and to N, O and C of the species; its sort is unchecked against measurements", "r²SCAN": 0.72, "RPBE": 0.68, "PBEsol": 0.68}, {"member": "bare CoSi₂(111), ending in a Si–Co–Si trilayer", "note": "2p3/2 of surface Co bonded to 7 Si, and to C of the species; its sort is unchecked against measurements", "r²SCAN": 0.54, "RPBE": 0.5, "PBEsol": 0.5}, {"member": "bare RuAl(110)", "note": "3d5/2 of surface Ru bonded to 6 Al and 4 Ru, and to C of the species; its sort is unchecked against measurements", "r²SCAN": 0.39, "RPBE": 0.36, "PBEsol": 0.36}], "agreement": {"margin": 0.1, "all methods": {"on_each_member's_sign": {"agree": 3, "disagree": 0}, "on_each_pair's_order": {"agree": 3, "disagree": 0}}, "RPBE against r²SCAN": {"on_each_member's_sign": {"agree": 3, "disagree": 0}, "on_each_pair's_order": {"agree": 3, "disagree": 0}, "mean_difference": -0.0367, "mean_absolute_difference_as_percent_of_the_mean_size": 6.7, "mean_absolute_difference_in_changes_between_members_as_percent_of_their_mean_size": 3.0}, "PBEsol against r²SCAN": {"on_each_member's_sign": {"agree": 3, "disagree": 0}, "on_each_pair's_order": {"agree": 3, "disagree": 0}, "mean_difference": -0.0367, "mean_absolute_difference_as_percent_of_the_mean_size": 6.7, "mean_absolute_difference_in_changes_between_members_as_percent_of_their_mean_size": 3.0}}}, {"quantity": "shift from free Co(CO)3(NO)'s O bonded to N, in eV", "methods_and_checks": ["Plane-wave PAW DFT in VASP 6.6.1, as the difference of total energies with and without a core hole, corrected on a surface for the hole's periodic images. Each functional takes the same structure, which r²SCAN+rVV10 in our DFT code relaxed, mostly from a learned potential's proposal. Each element's binding energies are tied to one measured line, so the functionals' agreement on their size shows little, and it's their changes between members that test them. The runs have a frozen core, and on our test molecules r²SCAN's 2p shifts of Al, Si, P and S were on average 6 to 7% larger than all-electron PySCF's, by up to 0.6 eV, and some metals' were off by as large a share or more. A small shift whose initial- and final-state parts nearly cancel can be off by a larger one. A member with unlike atoms of an element gives the sort that its note names. Unless the quantity names an element, that atom can be of another element from one member to the next, as the one that binds comes first. Outside metals each face has its own zero, its vacuum level, so a change of binding energy between faces includes that of their potentials, and spectra wouldn't show it as it stands. Members can differ in their site and coverage, and their own records have the known errors."], "members": [{"member": "bare CoSi₂(111), ending in a Si–Co–Si trilayer", "note": "1s of O in C2CoNO3, bonded to N; counted from free Co(CO)3(NO)'s O bonded to N; its sort is unchecked against measurements", "r²SCAN": -2.28, "RPBE": -2.38, "PBEsol": -2.38}, {"member": "bare RuAl(110)", "note": "1s of O in C2CoNO3, bonded to N; counted from free Co(CO)3(NO)'s O bonded to N; its sort is unchecked against measurements", "r²SCAN": -4.5, "RPBE": -4.47, "PBEsol": -4.41}], "agreement": {"margin": 0.1, "all methods": {"on_each_member's_sign": {"agree": 2, "disagree": 0}, "on_each_pair's_order": {"agree": 1, "disagree": 0}}, "RPBE against r²SCAN": {"on_each_member's_sign": {"agree": 2, "disagree": 0}, "on_each_pair's_order": {"agree": 1, "disagree": 0}, "mean_difference": -0.035, "mean_absolute_difference_as_percent_of_the_mean_size": 1.9, "mean_absolute_difference_in_changes_between_members_as_percent_of_their_mean_size": 5.9}, "PBEsol against r²SCAN": {"on_each_member's_sign": {"agree": 2, "disagree": 0}, "on_each_pair's_order": {"agree": 1, "disagree": 0}, "mean_difference": -0.005, "mean_absolute_difference_as_percent_of_the_mean_size": 2.8, "mean_absolute_difference_in_changes_between_members_as_percent_of_their_mean_size": 8.6}}}]}